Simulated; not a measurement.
{"formula": "MgSeO4", "space_group": "Cmcm", "property": "point defect", "of": {"defect": "Er on Mg's site"}, "method": {"name": "r²SCAN supercell at one k-point, searched from several starting structures in PBEsol, corrected for its size, and set against HSE06's band edges, with the 4f electrons of Er held in the core, as many as Er³⁺ has", "program": "VASP 6.6.1, with our DFT code for the band edges and the permittivity, and pydefect 0.10.1 for the correction", "known_error": "This sort of defect wasn't checked systematically, but donors' levels deeper than 0.1 eV were 0.4 eV from measured ones on average, and anion vacancies' 0.6 eV; any level at which the 4f shell of Er gains or loses an electron is missing, and so is any charge that needs one; formation energies were 0.5 eV off for Schottky and Frenkel pairs, nearly all in halides, and a like calculation of neutral oxygen vacancies was 0.8 eV off."}, "notes": ["Charges from +1 to −1 were calculated, in a supercell of 96 atoms whose images lie 10.9 Å apart. There, at one mean-value k-point, away from Γ, VASP relaxed twelve defect structures with PBEsol, and then, with r²SCAN, the best at each charge that the defect held. A relaxation stops, often at its first step in the second functional, once it is predicted to gain under 4 meV more in the first or 8 meV in the second, and that gain is counted. One that runs out of steps may have up to 50 meV left. The size correction (after Kumagai and Oba) uses a static permittivity of 5.5 to 9.4 by axis.", "The remaining notes are on the crystal's structure and ground state.", "The gap in r²SCAN is typically 20 to 30% too narrow, by our tests."], "caution": "Some of these results are doubtful; see the notes after them.", "values": {"host_band_gap_eV": 5.34, "stable_charges": null, "transition_levels": [{"charges": "+1/0", "above_valence_band_eV": null, "below_conduction_band_eV": null}, {"charges": "0/-1", "above_valence_band_eV": null, "below_conduction_band_eV": null}], "formation_energy_with_fermi_level_at_valence_band_top_eV": {"+1": -1.54, "0": null, "-1": 6.23}, "formation_energy_with_fermi_level_in_mid_gap_eV": null, "growth_for_these_energies": {"chemical_potentials_from_elements_at_0_K_eV": {"Er": -9.26, "Mg": -5.5}, "in_equilibrium_with": ["solid MgSeO₃ (structure by analogy)", "solid MgO from the Materials Project", "solid Er₂(SeO₃)₃ from the Materials Project"]}, "unpaired_electrons_outside_4f_shells": {"+1": 0, "0": 1, "-1": 0}}, "structure": {"cell": {"a": 5.441, "b": 8.197, "c": 6.504}, "sites": [["Mg", "4a", 0, 0, 0], ["Se", "4c", 0, 0.3517, 0.25], ["O", "8f", 0, 0.2444, 0.0406], ["O", "8g", 0.2472, 0.4717, 0.25]], "relaxed_in": "r²SCAN", "starting_structure": "a calculated one from the Materials Project"}, "ground_state": {"method": "r²SCAN", "program": "our DFT code", "energy_above_hull_meV_per_atom": 0, "magnetic_order": "none"}, "notes_on_the_results": {"notes": ["Aligned by the mean electrostatic potential, HSE06's valence-band top lies 0.88 eV below r²SCAN's, and its conduction-band bottom 0.48 eV above r²SCAN's, whose gap is 3.99 eV with the supercell's settings. Unless it is said below, a deep level stays put while those edges move, so its depth changes by that edge's shift.", "The charges' crossing (+1/−1) lies 3.89 eV above the valence-band top.", "At a charge of +1, it has 6 O at 2.16 to 2.24 Å, where Mg had 6 O at 2.02 to 2.14 Å. At a charge of −1, it has 7 O at 2.19 to 2.38 Å, where Mg had 6 O at 2.02 to 2.14 Å, and lies 0.5 Å off the site, and one O atom has moved 1.5 Å off its site. At a charge of 0 the defect has the localised electron. 27% of its orbital is on one Se, with 63% in all on three O nearby. The Se's 4 bonds to O, of 1.63 to 1.66 Å, lengthen by between 0.05 and 0.11 Å. At one O, the angle between its two bonds opens from 138° to 159°.", "By these energies the crystal can't form from O₂ at 1000 K and 1 bar (−1.10 eV for O), so the growth that needs the least of that gas is taken, whether or not it is the best.", "The following capture's numbers are only for information, and aren't settled, since the energy of one of its two charges isn't. At a charge of 0 the defect can capture a hole from the valence-band top, which frees 3.52 eV. The atoms then move, by 5.7 amu^½ Å in mass-weighted distance, and give 2.12 eV to phonons, so the emission peaks at 1.40 eV. Of that relaxation, 0.32 eV is the correction for the cell's size, mostly for the ions' polarisation beyond it. The motion and its forces are only those within the cell. By the forces that set off that motion, the phonons' mean energy is 63 meV, and so the Huang–Rhys factor is 34. That makes the band 0.86 eV wide at half its height in the cold, and 0.94 eV at 300 K. The two states' parabolas cross 0.23 eV up, which is the classical barrier to capture without light. Any error in HSE06's gap passes into these energies.", "The 4f electrons of Er are held in the core, so any band edge, level or trapping that they would bring is left out. At a charge of −1 the extra electrons spread widely from each of the search's usual starting structures that settled in PBEsol, whose conduction band lies too low. So four distorted starting structures were relaxed again at a k-point where that band lies 0.49 eV higher. The lowest structure that kept those electrons localised was relaxed in r²SCAN at the usual k-point, and kept them there too.", "At a charge of 0 the electron is loosely trapped. In our tests such ones came out up to 1.1 eV deeper than in HSE06, so that charge's energy and levels aren't settled. That charge may be the lowest in mid-gap, so the energy there isn't settled.", "These numbers aren't settled, and are only for information. The charges that came out stable are +1, 0 and −1. With the Fermi level at the valence-band top, the formation energy came out at 1.98 eV at a charge of 0. A localised carrier's energy is from an orbital of the distorted cell without it, and moves with its band edge from r²SCAN to HSE06. Counted from the valence-band top, the runs put the level (+1/0) at 3.52 eV and the level (0/−1) at 4.25 eV. In mid-gap the formation energy came out at 1.13 eV.", "With the Fermi level less than 1.54 eV above the valence-band top its energy is below zero, so it would form until it had pushed the Fermi level back.", "Only the nearest neighbours are listed, so longer bonds may be left out. HSE06 often makes so wide a gap too narrow, by a few tenths of an eV or, in the widest, by over 2 eV, so levels may lie further from one edge or both than is given, and one just inside the true gap may be missed. The edges' error also passes into the formation energies of charged states, and of those with a shallow or localised carrier."]}, "run_times": {"this_property": ["Our DFT code, r²SCAN single point (12 atoms, 60 k-points): 7 s on 4 vCPUs (AMD EPYC).", "Our DFT code, HSE06 single point with band energies (12 atoms, 45 k-points, bands at 2 k-points): 25 s on 16 vCPUs (AMD EPYC).", "Our DFT code, r²SCAN single point with band energies (12 atoms, 180 k-points, bands at 4 k-points): 11 s on 4 vCPUs (AMD EPYC).", "Our DFT code, r²SCAN DFPT Γ-point phonons, permittivity and Born charges with their ground state (12 atoms, 60 k-points, further k-points of its own for the field's response): 22 s on 16 vCPUs (AMD EPYC).", "pydefect, finite-size charge corrections, 18 runs: 2 to 4 s each on 4 vCPUs, summing to 46 s.", "Its runs, timed or not, include those on the perfect crystal, and any on an element, but not those behind its hull of competing phases."]}}